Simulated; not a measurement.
{"formula": "SrP5", "space_group": "Pnma", "property": "plasma frequency and Fermi velocity", "method": {"name": "r²SCAN", "program": "The DFT code and BoltzTraP2 26.3.1", "known_error": "In our tests on 28 metals, its plasma frequencies missed the measured ones by 13% in the median and were mostly too high, most of all in the magnets Fe and FeSn, at 1.7 and 2.6 times the measured."}, "notes": ["BoltzTraP2 interpolated the bands from 1276 irreducible k-points. The sums over the Fermi surface are at 300 K, without spin–orbit coupling. The plasma frequency is Drude's, unscreened. All electrons are taken to have one mean free path λ, which isn't calculated. Correlations that make electrons heavier are left out."], "caution": "Some of these results are doubtful; see the notes after them.", "structure": {"cell": {"a": 12.58, "b": 6.474, "c": 6.372}, "sites": [["Sr", "4c", 0.0916, 0.25, 0.0638], ["P", "4c", 0.1925, 0.25, 0.5153], ["P", "4c", 0.3361, 0.25, 0.9749], ["P", "4c", 0.3592, 0.25, 0.6343], ["P", "8d", 0.0718, 0.007, 0.6098]], "relaxed_in": "r²SCAN", "starting_structure": "a calculated one from the Open Quantum Materials Database"}, "values": {"plasma_frequency_eV": 1.14, "rms_fermi_velocity_1e5_m_per_s": 3.65, "resistivity_times_mean_free_path_1e-16_ohm_m2": 150, "lowest_plasma_frequency_eV": 0.48, "highest_plasma_frequency_eV": 1.63, "resistivity_times_mean_free_path_along_best_axis_1e-16_ohm_m2": 77.3, "resistivity_times_mean_free_path_along_worst_axis_1e-16_ohm_m2": 571}, "ground_state": {"method": "r²SCAN", "program": "dft", "energy_above_hull_meV_per_atom": 104, "magnetic_order": "none"}, "notes_on_the_results": {"notes": ["The plasma frequency is 1.63 eV along b, 1.00 along a and 0.48 along c, with a root mean square of 1.14. On their own k-mesh, these sums have 0.081 states per eV and atom at the Fermi level.", "The resistivity times λ is 77.3 × 10⁻¹⁶ Ω m² along b, 189 along a and 571 along c, with a harmonic mean of 150.", "In this method it has few carriers, whose number rests on a slight overlap of the bands, so these figures are only rough.", "The remaining notes are on the crystal's structure and ground state.", "Another structure of this formula, one built by analogy with a form of YbP₅, in space group P2_1, lies 48 meV per atom below the crystal."]}, "run_times": {"this_property": ["r²SCAN single point with band energies, 9 runs (24 atoms, 100 k-points): from 19 s (bands at 36 k-points) to 78 s (bands at 1,276 k-points) on 16 vCPUs (Intel Xeon), summing to 6.1 min.", "BoltzTraP2, band interpolation and Boltzmann transport, 5 runs (24 atoms, 4 bands): from 3 s (36 irreducible k-points) to 9 s (1,276 irreducible k-points) on 4 vCPUs (AMD EPYC), summing to 22 s.", "Together these used 99 vCPU-minutes."]}}